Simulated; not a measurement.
{"material": "P6₃/mmc Hf(0001) on Pm-3m Ti₃AlC(100)", "family": "joints between two conductors", "design": {"substrate": "Ti3AlC", "film": "Hf", "fit": 1}, "method": "One abrupt interface between two stoichiometric slabs in vacuum, at 0 K, with the film strained to the substrate. Each crystal was relaxed beforehand in r²SCAN+rVV10 in VASP. The learned potential PET-MAD ranked its faces and endings, and with D3 chose the arrangement, and but for a ferromagnet set the film's thinning and inner displacements and each slab's far face, which DFT holds as they are. r²SCAN+rVV10 in our DFT code (PAW, 480 eV, dipole correction) relaxed up to 6 Å on each side of the interface, and the same atoms of each slab alone, for up to three pairs of endings. The values are those of the pair with the highest work of separation less what its two cuts cost in the potential.", "check_against_measurements": {"summary": "The works were compared with published values for 30 pairs. The 6 pairs of solid elements, whose values rest on estimated surface energies, were 0.27 J/m² off (root mean square), but the 24 of a metal on a carbide, nitride or boride, mostly measured as liquid drops and then raised by 28% (the median by which the solid metals' calculated surface energies exceed their liquids' measured surface tensions), were 1.3 J/m² too high on average, and their differences hardly beat predicting none (1.15 against 1.26 J/m²). The work functions of 41 faces, nearly all of elements, were 0.31 eV off, and 0.11 eV too low on average. Works between other compounds, and the distance, are unchecked. About a fifth of the library was added after this comparison: most of its magnets, ordered alloys and semimetals, every crystal of over 24 atoms, and those with Pr, Nd or a noble gas.", "properties": {"work of separation": {"bar": "missed, with an error in a change of 1.18 J/m², against a bar of 0.45 and 1.44 for predicting no change", "least_change_taken_as_resolved": "1.45 J/m²"}, "contact potential": {"bar": "missed, with an error in a change of 0.41 eV, against a bar of 0.30 and 0.82 for predicting no change", "least_change_taken_as_resolved": "0.45 eV"}}}, "known_limit": "Where a line on other endings gives only their values, their warnings weren't printed. Such an ending may have a field, charge in its bands, next to no gap or rearranged atoms, as about half of those in a test of junctions did.", "warnings": ["Nothing tests whether the two crystals would react, or whether this interface could be grown. Other faces, endings or oxygen contents can give very different values."], "caution": "Some of these results are doubtful; see the notes after them.", "substrate": {"formula": "Ti3AlC", "space_group": "Pm-3m", "lattice_lengths_A": [4.163, 4.163, 4.163], "face": "(100)", "cells_in_the_ending": 1, "outer_planes_before_relaxing": "Ti₂C, TiAl at 2.1 Å", "bare_work_function_eV": 4.41}, "film": {"formula": "Hf", "space_group": "P6_3/mmc", "lattice_lengths_A": [3.183, 3.183, 5.022], "face": "(0001)", "cells_in_the_ending": 1, "outer_planes_before_relaxing": "Hf, Hf at 2.5 Å", "bare_work_function_eV": 4.63}, "fit": "12 cells of Hf(0001) on 6 of Ti₃AlC(100), with [11-20] along [012], in 104.0 Å² and 150 atoms; the film is strained by +2.9% and −4.0% in the plane and −0.1% along its normal", "values": {"work_of_separation_J_per_m2": 3.87, "shortest_distance_across_A": 2.2, "contact_potential_eV": 0.22}, "standard_errors": {}, "definitions": {"work_of_separation_J_per_m2": "The energy to part the interface into two relaxed slabs, with the film still strained.", "shortest_distance_across_A": "The shortest distance between an atom of the substrate and one of the film.", "contact_potential_eV": "The film's work function less the substrate's, on the bare faces that join."}, "search": ["the learned potential PET-MAD, with D3's dispersion, relaxed 32 placings of 2 pairs of endings, and has a work of separation of 4.13 J/m² for this one", "Ti₃AlC ends, before relaxing and in one cell of its face, in Ti₂C, TiAl at 2.1 Å", "Hf ends, before relaxing and in one cell of its face, in Hf, Hf at 2.5 Å"], "other_endings": ["in the same DFT with Ti₃AlC ending in TiAl, Ti₂C at 2.1 Å, which ranks 0.56 J/m² behind: contact potential +0.84 eV and work of separation 3.32 J/m²"], "bonding": "shortest distance across 2.20 Å (Hf–C, the film's atom first); contacts within 1.17 times their covalent radii and 0.7 Å of both atoms' shortest: Hf–C 5.8 per nm² at 2.20–2.36 Å, Hf–Ti 25.0 per nm² at 2.86–3.54 Å", "structure": {"cell_A": [[4.163, 8.326, 0.0], [-8.326, 8.326, 0.0], [0.0, 0.0, 35.84]], "symbols": "Ti Al Ti Ti C Ti Al Ti Ti C Ti Al Ti Ti C Ti Al Ti Ti C Ti Al Ti Ti C Ti Al Ti Ti C Ti Al Ti Ti C Ti Al Ti Ti C Ti Al Ti Ti C Ti Al Ti Ti C Ti Al Ti Ti C Ti Al Ti Ti C Ti Al Ti Ti C Ti Al Ti Ti C Ti Al Ti Ti C Ti Al Ti Ti C Ti Al Ti Ti C Ti Al Ti Ti C Hf Hf Hf Hf Hf Hf Hf Hf Hf Hf Hf Hf Hf Hf Hf Hf Hf Hf Hf Hf Hf Hf Hf Hf Hf Hf Hf Hf Hf Hf Hf Hf Hf Hf Hf Hf Hf Hf Hf Hf Hf Hf Hf Hf Hf Hf Hf Hf Hf Hf Hf Hf Hf Hf Hf Hf Hf Hf Hf Hf", "substrate_atoms": 90, "positions_from_the_learned_potential_A": [[-2.08, 6.25, 6.57], [-4.16, 4.17, 6.65], [-4.16, 6.24, 8.59], [-2.08, 4.16, 8.59], [-2.08, 6.24, 8.58], [-2.08, 6.25, 10.65], [-4.16, 4.17, 10.66], [-4.17, 6.23, 12.73], [-2.08, 4.16, 12.73], [-2.09, 6.24, 12.71], [-2.05, 6.27, 14.76], [-0.01, 12.49, 14.8], [-4.16, 6.25, 16.79], [-2.03, 4.16, 16.75], [-2.08, 6.22, 16.82], [-2.08, 10.41, 6.57], [-4.16, 8.33, 6.65], [-4.16, 10.41, 8.59], [-2.08, 8.33, 8.59], [-2.08, 10.41, 8.58], [-2.08, 10.41, 10.65], [-4.16, 8.33, 10.66], [-4.16, 10.4, 12.7], [-2.08, 8.33, 12.7], [-2.08, 10.41, 12.71], [-2.12, 10.37, 14.77], [-4.16, 8.32, 14.77], [-4.16, 10.37, 16.88], [-2.08, 8.3, 16.9], [-2.1, 10.4, 16.86], [-6.25, 6.25, 6.57], [-4.16, 12.49, 6.65], [-4.16, 14.57, 8.59], [-2.08, 12.49, 8.59], [-2.08, 14.57, 8.58], [-6.24, 6.25, 10.65], [-4.16, 12.49, 10.66], [-4.16, 14.58, 12.73], [-2.08, 12.49, 12.73], [-2.09, 14.57, 12.74], [-6.25, 6.25, 14.84], [-4.17, 12.5, 14.77], [-4.18, 14.59, 16.78], [-2.17, 12.47, 16.79], [-2.08, 14.57, 17.15], [-6.25, 10.41, 6.57], [-8.32, 8.33, 6.65], [0.0, 2.08, 8.59], [-6.24, 8.33, 8.59], [-6.24, 10.41, 8.58], [-6.24, 10.41, 10.65], [0.0, 0.0, 10.66], [-0.0, 2.07, 12.74], [-6.24, 8.32, 12.73], [-6.25, 10.41, 12.71], [-6.19, 10.44, 14.77], [0.0, 0.02, 14.8], [0.04, 2.14, 16.74], [-6.2, 8.34, 16.77], [-6.22, 10.42, 16.86], [2.08, 6.25, 6.57], [0.0, 4.17, 6.65], [0.0, 6.24, 8.59], [-6.24, 12.49, 8.59], [2.08, 6.24, 8.58], [2.08, 6.25, 10.65], [0.0, 4.17, 10.66], [-0.0, 6.24, 12.7], [-6.23, 12.49, 12.7], [2.08, 6.25, 12.71], [2.06, 6.23, 14.76], [0.02, 4.17, 14.76], [0.01, 6.22, 16.88], [-6.19, 12.51, 16.89], [2.08, 6.28, 16.83], [-2.08, 2.08, 6.57], [0.0, 8.33, 6.65], [0.0, 10.41, 8.59], [2.08, 8.33, 8.59], [2.08, 10.41, 8.58], [-2.08, 2.08, 10.65], [0.0, 8.33, 10.66], [-0.0, 10.41, 12.74], [2.08, 8.33, 12.73], [-2.08, 2.08, 12.74], [2.08, 10.41, 14.83], [-0.01, 8.33, 14.77], [-0.05, 10.42, 16.74], [2.0, 8.35, 16.79], [-2.08, 2.1, 17.14], [-2.62, 4.62, 29.27], [-2.81, 6.44, 26.86], [-2.61, 4.61, 24.3], [-2.81, 6.35, 21.86], [-2.15, 5.97, 19.01], [-4.35, 7.39, 29.27], [-4.55, 9.21, 26.86], [-4.35, 7.39, 24.3], [-4.55, 9.4, 21.85], [-4.09, 8.08, 19.3], [-6.09, 10.17, 29.27], [-6.28, 11.99, 26.86], [-6.08, 10.17, 24.3], [-6.28, 12.06, 21.72], [-6.21, 10.25, 19.1], [0.5, 4.62, 29.27], [0.31, 6.44, 26.86], [0.51, 4.61, 24.3], [0.26, 6.35, 21.69], [0.16, 4.22, 19.24], [0.16, 10.17, 29.27], [-0.04, 11.99, 26.86], [0.16, 10.17, 24.3], [-0.05, 11.94, 21.87], [1.09, 11.25, 19.23], [-1.58, 12.94, 29.27], [-5.93, 6.44, 26.86], [-1.57, 12.94, 24.3], [-5.86, 6.51, 21.82], [-1.01, 13.39, 19.26], [-3.31, 15.72, 29.27], [-7.67, 9.21, 26.86], [-3.3, 15.72, 24.3], [-7.63, 9.21, 21.78], [-7.19, 7.28, 19.27], [-0.88, 1.84, 29.27], [-1.08, 3.66, 26.86], [-0.88, 1.84, 24.3], [-1.15, 3.52, 21.75], [-0.86, 1.11, 19.21], [-1.23, 7.39, 29.27], [-1.42, 9.21, 26.86], [-1.22, 7.39, 24.3], [-1.47, 9.1, 21.81], [-0.09, 8.26, 19.24], [-2.97, 10.17, 29.27], [-3.16, 11.99, 26.86], [-2.96, 10.17, 24.3], [-3.06, 12.02, 21.84], [-2.06, 10.51, 19.08], [-4.7, 12.94, 29.27], [-4.89, 14.76, 26.86], [-4.69, 12.94, 24.3], [-4.84, 14.77, 21.78], [-4.21, 12.65, 19.27], [1.89, 7.39, 29.27], [1.7, 9.21, 26.86], [1.9, 7.39, 24.3], [1.62, 9.12, 21.71], [2.19, 6.48, 19.03]], "relaxed_positions_A": [[-2.08, 6.25, 6.57], [-4.16, 4.17, 6.65], [-4.16, 6.24, 8.59], [-2.08, 4.16, 8.59], [-2.08, 6.24, 8.58], [-2.08, 6.25, 10.65], [-4.16, 4.17, 10.66], [-4.17, 6.25, 12.75], [-2.1, 4.17, 12.75], [-2.09, 6.24, 12.73], [-2.06, 6.27, 14.8], [-0.05, 12.52, 14.82], [-4.18, 6.3, 16.92], [-2.14, 4.18, 16.75], [-2.07, 6.25, 16.89], [-2.08, 10.41, 6.57], [-4.16, 8.33, 6.65], [-4.16, 10.41, 8.59], [-2.08, 8.33, 8.59], [-2.08, 10.41, 8.58], [-2.08, 10.41, 10.65], [-4.16, 8.33, 10.66], [-4.17, 10.39, 12.73], [-2.07, 8.33, 12.73], [-2.09, 10.41, 12.73], [-2.12, 10.39, 14.81], [-4.16, 8.31, 14.81], [-4.16, 10.24, 16.92], [-1.96, 8.31, 16.96], [-2.11, 10.4, 16.91], [-6.25, 6.25, 6.57], [-4.16, 12.49, 6.65], [-4.16, 14.57, 8.59], [-2.08, 12.49, 8.59], [-2.08, 14.57, 8.58], [-6.24, 6.25, 10.65], [-4.16, 12.49, 10.66], [-4.17, 14.59, 12.74], [-2.1, 12.5, 12.74], [-2.09, 14.58, 12.76], [-6.29, 6.25, 14.87], [-4.17, 12.49, 14.8], [-4.19, 14.68, 16.81], [-2.29, 12.5, 16.95], [-2.11, 14.59, 17.09], [-6.25, 10.41, 6.57], [-8.32, 8.33, 6.65], [0.0, 2.08, 8.59], [-6.24, 8.33, 8.59], [-6.24, 10.41, 8.58], [-6.24, 10.41, 10.65], [0.0, 0.0, 10.66], [-0.01, 2.09, 12.74], [-6.26, 8.33, 12.75], [-6.25, 10.41, 12.73], [-6.22, 10.44, 14.81], [-0.04, 0.05, 14.81], [-0.01, 2.24, 16.92], [-6.31, 8.35, 16.77], [-6.23, 10.42, 16.93], [2.08, 6.25, 6.57], [0.0, 4.17, 6.65], [0.0, 6.24, 8.59], [-6.24, 12.49, 8.59], [2.08, 6.24, 8.58], [2.08, 6.25, 10.65], [0.0, 4.17, 10.66], [-0.0, 6.24, 12.73], [-6.23, 12.49, 12.72], [2.08, 6.25, 12.72], [2.06, 6.23, 14.79], [0.01, 4.15, 14.79], [0.02, 6.09, 16.91], [-6.09, 12.49, 16.95], [2.07, 6.26, 16.84], [-2.08, 2.08, 6.57], [0.0, 8.33, 6.65], [0.0, 10.41, 8.59], [2.08, 8.33, 8.59], [2.08, 10.41, 8.58], [-2.08, 2.08, 10.65], [0.0, 8.33, 10.66], [-0.01, 10.43, 12.74], [2.07, 8.34, 12.75], [-2.09, 2.09, 12.76], [2.05, 10.44, 14.86], [-0.02, 8.34, 14.81], [-0.06, 10.53, 16.86], [1.93, 8.36, 16.9], [-2.11, 2.11, 17.09], [-2.39, 4.51, 29.36], [-2.58, 6.33, 26.95], [-2.38, 4.51, 24.39], [-2.59, 6.28, 22.0], [-1.96, 5.92, 19.08], [-4.12, 7.29, 29.36], [-4.31, 9.1, 26.95], [-4.11, 7.28, 24.39], [-4.34, 9.3, 21.96], [-3.98, 7.93, 19.36], [-5.85, 10.06, 29.36], [-6.05, 11.88, 26.95], [-5.85, 10.06, 24.39], [-6.09, 11.93, 21.87], [-6.05, 10.11, 19.16], [0.74, 4.51, 29.36], [0.55, 6.33, 26.95], [0.75, 4.51, 24.39], [0.48, 6.29, 21.85], [0.27, 3.98, 19.33], [0.39, 10.06, 29.36], [0.2, 11.88, 26.95], [0.4, 10.06, 24.39], [0.16, 11.8, 21.95], [1.5, 11.03, 19.26], [-1.34, 12.84, 29.36], [-5.7, 6.33, 26.95], [-1.34, 12.83, 24.39], [-5.62, 6.38, 21.93], [-0.72, 13.11, 19.34], [-3.08, 15.61, 29.36], [-7.43, 9.1, 26.95], [-3.07, 15.61, 24.39], [-7.4, 9.08, 21.87], [-6.85, 6.97, 19.27], [-0.65, 1.74, 29.36], [-0.84, 3.55, 26.95], [-0.64, 1.73, 24.39], [-0.91, 3.48, 21.97], [-0.58, 0.69, 19.26], [-1.0, 7.29, 29.36], [-1.19, 9.1, 26.95], [-0.99, 7.28, 24.39], [-1.24, 9.02, 21.97], [0.06, 8.27, 19.35], [-2.73, 10.06, 29.36], [-2.92, 11.88, 26.95], [-2.72, 10.06, 24.39], [-2.86, 11.96, 21.94], [-2.1, 10.39, 19.14], [-4.47, 12.84, 29.36], [-4.66, 14.66, 26.95], [-4.46, 12.83, 24.39], [-4.62, 14.68, 21.84], [-4.19, 12.55, 19.37], [2.12, 7.29, 29.36], [1.93, 9.1, 26.95], [2.13, 7.28, 24.39], [1.88, 9.05, 21.86], [2.17, 6.32, 19.04]], "largest_force_eV_per_A": 0.077}, "notes_on_the_results": {"warnings": ["The interface has rearranged, moving an atom of Hf in Hf by 1.5 Å. The work includes that, and another search could end elsewhere."]}, "run_times": ["structure search with the learned potential PET-MAD and D3 (150 atoms): 360 s on 16 vCPUs (AMD EPYC).", "r²SCAN+rVV10 relaxation of a slab in our DFT code, 5 runs (60 to 150 atoms): 42 to 1,592 s each on 16 vCPUs (AMD EPYC, Intel Xeon).", "r²SCAN+rVV10 single point of a slab in our DFT code, 2 runs (150 atoms): 292 to 399 s each on 60 vCPUs (AMD EPYC).", "r²SCAN+rVV10 single point of a slab in our DFT code, 3 runs (60 to 90 atoms): 33 to 150 s each on 16 vCPUs (AMD EPYC)."]}